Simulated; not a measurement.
{"formula": "Sr2Cu3Si", "space_group": "Pmm2", "property": "plasma frequency and Fermi velocity", "method": {"name": "r²SCAN", "program": "The DFT code and BoltzTraP2 26.3.1", "known_error": "In our tests on 28 metals, its plasma frequencies missed the measured ones by 13% in the median and were mostly too high, most of all in the magnets Fe and FeSn, at 1.7 and 2.6 times the measured."}, "notes": ["BoltzTraP2 interpolated the bands from 1694 irreducible k-points. The sums over the Fermi surface are at 300 K, without spin–orbit coupling. The plasma frequency is Drude's, unscreened. All electrons are taken to have one mean free path λ, which isn't calculated. Correlations that make electrons heavier are left out."], "structure": {"cell": {"a": 4.226, "b": 4.521, "c": 7.076}, "sites": [["Sr", "1a", 0, 0, 0], ["Sr", "1c", 0.5, 0, 0.4952], ["Cu", "1b", 0, 0.5, 0.3146], ["Cu", "1b", 0, 0.5, 0.6629], ["Cu", "1d", 0.5, 0.5, 0.8403], ["Si", "1d", 0.5, 0.5, 0.1723]], "relaxed_in": "r²SCAN", "starting_structure": "a calculated one from the Alexandria database"}, "values": {"plasma_frequency_eV": 3.59, "rms_fermi_velocity_1e5_m_per_s": 4.35, "resistivity_times_mean_free_path_1e-16_ohm_m2": 18.7, "lowest_plasma_frequency_eV": 2.6, "highest_plasma_frequency_eV": 4.27, "resistivity_times_mean_free_path_along_best_axis_1e-16_ohm_m2": 14.6, "resistivity_times_mean_free_path_along_worst_axis_1e-16_ohm_m2": 30.2}, "ground_state": {"method": "r²SCAN", "program": "dft", "energy_above_hull_meV_per_atom": 79, "magnetic_order": "none"}, "notes_on_the_results": {"notes": ["The plasma frequency is 4.27 eV along a, 3.69 along c and 2.60 along b, with a root mean square of 3.59. On their own k-mesh, these sums have 0.59 states per eV and atom at the Fermi level.", "The resistivity times λ is 14.6 × 10⁻¹⁶ Ω m² along a, 17.1 along c and 30.2 along b, with a harmonic mean of 18.7."]}, "run_times": {"this_property": ["r²SCAN single point with band energies (6 atoms, 336 k-points, bands at 108 k-points): 20 s on 4 vCPUs (AMD EPYC).", "r²SCAN single point with band energies, 6 runs (6 atoms, 336 k-points): from 11 s (bands at 260 k-points) to 25 s (bands at 1,694 k-points) on 16 vCPUs (AMD EPYC), summing to 94 s.", "BoltzTraP2, band interpolation and Boltzmann transport, 4 runs (6 atoms, 5 bands): from 6 s (108 irreducible k-points) to 23 s (1,694 irreducible k-points) on 4 vCPUs (AMD EPYC), summing to 46 s.", "Together these used 29 vCPU-minutes."]}}